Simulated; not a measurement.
{"formula": "Sc8CoZn3", "space_group": "P6_3mc", "property": "Bader charges", "method": {"name": "r²SCAN, with Bader's analysis of the density", "program": "our DFT code", "known_error": "In our tests on over 100 crystals, our DFT code's and VASP's mean charges of an element differed by 0.01 e in the median, and by about 0.3 e at most, in perchlorates, where our DFT code's match a calculation with all the electrons."}, "notes": ["A Bader charge is not an oxidation state: in a salt it's usually smaller, and in an alloy it also counts how the atoms share the space.", "Our own script averages the atoms' charges, and gives any maximum of the density on a bond between two like atoms of a non-metal or metalloid to those atoms.", "Electrons between the atoms, as in an electride, count as an atom's unless the density has a maximum there.", "The remaining notes are on the crystal's structure and ground state.", "r²SCAN puts the magnetic metals Cr, Fe and Co too low in energy beside many of their compounds, so one that has been made can seem unstable, most of all where that element is among its competing phases."], "structure": {"cell": {"a": 9.336, "c": 6.368}, "sites": [["Sc", "2a", 0, 0, 0], ["Sc", "2b", "1/3", "2/3", 0.091], ["Sc", "6c", 0.1736, 0.8264, 0.7776], ["Sc", "6c", 0.4659, 0.5341, 0.4734], ["Co", "2b", "1/3", "2/3", 0.7042], ["Zn", "6c", 0.1647, 0.8353, 0.2278]], "relaxed_in": "r²SCAN", "starting_structure": "a guess, made by putting other elements into another crystal's structure, and relaxing or resizing it with learned potentials"}, "values": {"mean_charges_e": {"Sc": 1.29, "Co": -3.13, "Zn": -2.39}, "mean_basin_volumes_Å3": {"Sc": 13.7, "Co": 31.9, "Zn": 33.1}}, "ground_state": {"method": "r²SCAN", "program": "our DFT code", "energy_above_hull_meV_per_atom": 9, "magnetic_order": "none"}, "run_times": {"this_property": ["Our DFT code, r²SCAN single point with Bader charges (24 atoms, 216 k-points): 64 s on 16 vCPUs (Intel Xeon)."]}}